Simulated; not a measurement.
{"subject": "Segregation of Ni in place of Al to the coincidence interface of Al3Sc(111) with Ti(0001)", "series": ["Guests in place of Al at the coincidence interface of Al3Sc(111) with Ti(0001), in which the guest changes", "Ni in place of Al at the interfaces of Al3Sc (L12), in which the other material or the faces that meet changes"], "method": "Plane-wave PAW r²SCAN in our DFT code, at a cutoff of 480 eV, with no spin–orbit coupling, zero-point energy or entropy. The periodic cell has 120 sites and one guest for every 0.87 nm² of the interface, 10.0 Å from its images. Its size is fixed, and its second interface, whose atoms are held, is 14.2 Å away across the Al3Sc. The learned potential PET-MAD proposed forms at the interface from 24 starts. r²SCAN relaxed 2 of those forms, mostly the likeliest to be lowest. The perfect crystal, in a cell of 108 sites, was searched likewise. Throughout, the perfect crystal included, the guest replaces one Al atom. It may prefer another sort of site, which isn't compared here. A guest beside a vacancy wasn't tried, and a large one may lie lower there. Nor was it tried on the sites of the Ti or inside that, where it may lie lower. Relaxations ran to 0.015 eV/Å, looser than the program's default, on 4 k-points with a Gaussian smearing of 0.25 eV. Each energy is a single point on 27 k-points, at a smearing of 0.15 eV, with a search for lower electronic states, extrapolated to no smearing. In those the program solves a few k-points and interpolates to the rest, which isn't its default, and the search's trials take a coarser mesh. The other cells' meshes are about as dense. The other methods are such single points on r²SCAN's lowest structures, scaled to their own volume of Al3Sc: PBEsol (360 eV, lengths × 0.9961) and RPBE (360 eV, lengths × 1.0128). Neighbours are an element's atoms up to 1.25 times as far as its nearest. A Bader charge is left out where the program warned that the basins are ill-defined. A segregation energy is a form's energy less that of the guest's lowest form in the perfect crystal, so a negative one means that the interface binds it. Whether the guest would dissolve or precipitate isn't tested.", "known_errors": "In our tests on 6 cases at interfaces, twice the area moved the lowest segregation energy by 0.04 eV on average (8% of the mean size, and at most 0.11 eV), and the change in the work of separation by 0.07 eV on average (8% of the mean size, and at most 0.18 eV). Harder searches on other potentials found a form over 0.05 eV lower, in the bulk or at the interface, in none of 20 random cases, and on the faces in 4 of 20. None of those tests had a compound wire or SiO2. ", "lab_check": "Too few measurements could be compared to pass or fail our segregation energies at interfaces. Against the only one, a loosely measured enthalpy at Al's interface with Al₂O₃, r²SCAN bound the guest too weakly, by 57% of the measured size.", "clean_interface": {"method": "r²SCAN", "surface_cells_of_wire_and_partner": [1, 4], "angle_between_their_shortest_lattice_vectors_deg": 0.0, "wire_strain_percent": 0, "partner_principal_strains_percent": [-1.6, -1.6], "wire_thickness_A": 14.2, "partner_thickness_A": 9.5, "wire_atoms_in_a_full_layer": 12, "wire_atoms_added_at_the_interface": 0, "wires_outer_layers": [{"atoms": 12, "spacing_from_the_partners_first_layer_A": 2.37}], "pairs_across_the_interface": {"Al-Ti": {"shortest_A": 2.79, "within_3.37_A": {"pairs_per_nm2": 31.1, "mean_A": 2.86}}, "Sc-Ti": {"shortest_A": 3.02, "within_3.96_A": {"pairs_per_nm2": 10.4, "mean_A": 3.02}}}, "work_of_separation_J_m2": 3.39, "work_of_parting_one_layer_within_the_wire_J_m2": 2.6, "found_by": "learned potentials' searches over translations and the number of the wire's formula units, with the lowest forms relaxed in r²SCAN. The orientation and termination were chosen, and the interface was kept sharp."}, "in_the_perfect_crystal": [{"form": "in place of Al", "r²SCAN": {"site_without_the_guest": {"neighbours": "4 Sc at a mean 2.89 Å and 8 Al at a mean 2.89 Å", "Voronoi_volume_A3": 17.1}, "guest_to_neighbours_A": {"Al": [2.77, 2.77, 2.77, 2.77, 2.77, 2.77, 2.77, 2.77], "Sc": [2.92, 2.92, 2.92, 2.92]}, "guest_Voronoi_volume_A3": 15.8, "largest_move_of_the_host_A": 0.12, "guest_Bader_charge_e": -1.16}}], "at_the_interface": [{"form": "in place of Al, 3.6 Å from the plane", "such_places_per_nm2": 10.37, "r²SCAN": {"site_without_the_guest": {"neighbours": "4 Sc at a mean 2.88 Å and 8 Al at a mean 2.90 Å", "Voronoi_volume_A3": 17.1}, "guest_to_neighbours_A": {"Al": [2.75, 2.75, 2.78, 2.78, 2.81, 2.81, 2.83, 2.83], "Sc": [2.79, 2.93, 2.93, 2.97]}, "guest_Voronoi_volume_A3": 16.0, "largest_move_of_the_host_A": 0.13, "segregation_energy_eV": 0.3}}, {"form": "in place of Al, 1.2 Å from the plane", "such_places_per_nm2": 10.37, "r²SCAN": {"site_without_the_guest": {"neighbours": "3 Ti at a mean 2.86 Å, 6 Al at a mean 2.89 Å and 3 Sc at a mean 2.92 Å", "Voronoi_volume_A3": 17.1}, "guest_to_neighbours_A": {"Al": [2.69, 2.69, 2.77, 2.77, 2.9, 2.9], "Ti": [2.75, 2.94, 2.94], "Sc": [2.88, 2.89, 2.93]}, "guest_Voronoi_volume_A3": 16.1, "largest_move_of_the_host_A": 0.12, "segregation_energy_eV": 0.54}}], "lowest_form": {"segregation_energy_eV": {"r²SCAN": 0.3, "PBEsol": 0.32, "RPBE": 0.31}, "agreement": "The methods agree on the sign. In r²SCAN, PBEsol and RPBE the guest prefers the bulk. They span 0.02 eV, or 6% of the largest.", "second_code": "On the same structures and the relaxations' k-points, VASP's r²SCAN differs from our DFT code's by -0.005 eV, or 1.7% of the value."}, "cohesion": {"method": "The cell is parted between its two materials by 13 Å of vacuum, with a dipole correction, and relaxed. The change in the work of separation is the guest's energy on the faces less that in its lowest form at the interface (Rice and Wang's measure), so a positive one strengthens it and a negative one embrittles it. This is ideal brittle parting, with no plasticity, and it matters only as far as the guest gathers there. r²SCAN relaxed 2 of the potential's forms on the faces. The two materials stay joined at the cell's second interface.", "lab_check": "This sort missed its lab check, of the sign of a guest's effect on adhesion. With the guest in the lowest form that counted on either face, r²SCAN (in some cases r²SCAN+rVV10) had the right sign in 12 of 13 cases where it lowers a measured adhesion, and in 6 of 11 where it raises one (3 of 11 before we found values on oxides' faces unsound, and stopped counting them). With the guest kept on the wire's face those were 9 of 13 and 9 of 11. Most of the measurements are loose, and a bare face can be far more reactive than a real one.", "doubts": ["Some of these results are doubtful; see the notes after them."], "with_the_guest_on_the_face_of_the_wire": {"form": "in place of Al, 2.5 Å beneath the outermost plane of the face of Al3Sc", "r²SCAN": {"site_without_the_guest": {"neighbours": "8 Al at a mean 2.92 Å and 4 Sc at a mean 2.88 Å", "Voronoi_volume_A3": 17.3}, "guest_to_neighbours_A": {"Al": [2.76, 2.76, 2.78, 2.78, 2.8, 2.8, 2.83, 2.83], "Sc": [2.88, 2.92, 2.92, 2.95]}, "guest_Voronoi_volume_A3": 16.0, "largest_move_of_the_host_A": 0.2, "guest_Bader_charge_e": -1.16, "change_in_work_function_eV": -0.05, "segregation_energy_eV": 0.54}, "change_in_work_of_separation_eV_per_guest": {"r²SCAN": 0.23, "PBEsol": 0.21, "RPBE": 0.24}, "at_this_coverage": {"r²SCAN": {"J_m2": 0.04, "percent_of_the_clean_work": 1.3}}, "agreement": "The methods agree on the sign. In r²SCAN, PBEsol and RPBE it raises the work of this parting, which may not be the easiest. They span 0.03 eV, or 12% of the largest."}, "with_the_guest_on_the_face_of_the_other_material": "No form there counted, so there's no value, though that parting may be the easier one.", "notes_on_the_results": {"doubts": ["In r²SCAN, PBEsol and RPBE, on the faces, the cell without the guest is magnetic, and the guest can change its moments.", "The clean Al3Sc parts more easily within itself, so this isn't where the joint would break, and its own atoms may also gain by staying on the other face."]}}, "structure": {"about": "The lowest form at the interface, relaxed in r²SCAN, in Å, from the guest outwards. The interface is normal to z.", "cell": [[8.669, 5.005, 0.0], [-8.669, 5.005, 0.0], [-2.89, 1.668, 23.633]], "atoms": "Ni 0.00 0.00 0.00; Al 1.38 -2.38 -0.04; Al 2.75 -0.01 -0.04; Al 1.41 0.77 2.27; Al 0.04 -1.61 2.27; Sc -1.43 0.83 2.24; Al -2.81 -0.01 -0.06; Al -1.40 2.44 -0.06; Al 0.00 1.60 -2.33; Al -1.39 -0.80 -2.33; Sc -1.46 -2.53 -0.06; Sc 1.46 2.53 -0.06; Sc 1.47 -0.85 -2.45; Al 2.86 -1.65 2.34; Al -0.05 3.36 2.34; Al -2.94 -1.64 2.34; Al 2.89 1.67 -2.43; Al 0.00 -3.34 -2.43; Al -2.90 1.67 -2.43; Ti 0.01 -0.01 4.72; Sc 4.33 0.83 2.22; Al -2.85 3.35 2.33; Al -4.33 0.79 2.34; Al -4.33 -2.48 -0.05; Sc 4.33 -2.50 -0.07; Sc -4.32 -0.83 -2.41; Al 1.45 4.15 -2.44; Al -2.87 -3.33 -2.43; Al 4.33 -0.84 -2.43; Al 2.90 -3.34 -2.43; Al 1.45 0.84 -4.78; Al 0.00 -1.68 -4.78; Sc -1.43 0.82 -4.79; Ti 1.44 2.49 4.51; Ti -1.44 -2.50 4.51; Ti 2.88 0.00 4.72; Ti 1.44 -2.49 4.72; Ti -1.44 2.51 4.73; Ti -2.90 -0.01 4.74; Al -5.74 0.00 -0.05; Al 5.79 -0.03 -0.05; Al 0.01 3.32 -4.78; Al -2.87 -1.67 -4.78; Al 2.90 -1.68 -4.79; Al -5.73 -1.64 2.34; Al -4.33 0.83 -4.79; Al 2.90 3.33 -4.79; Sc 4.34 0.83 -4.81; Sc 1.45 -4.18 -4.81; Ti -4.33 2.50 4.54; Ti -4.34 -2.49 4.73; Ti -0.01 5.00 4.74; Ti 0.03 1.68 6.95; Ti -1.44 -0.87 6.95; Al -0.02 0.01 -7.18; Ti 1.45 -0.83 7.06; Ti -5.77 -0.01 4.73; Ti 5.79 0.00 4.73; Sc -7.22 0.84 2.22; Al 7.22 0.78 2.35; Sc 7.23 -0.85 -2.41; Al 5.78 -1.68 -4.79; Ti -0.02 -3.32 6.95; Ti 2.86 1.68 6.95; Sc 1.45 2.50 -7.15; Sc -1.44 -2.51 -7.15; Ti -2.91 1.68 6.96; Al -2.87 0.00 -7.18; Al -1.44 2.48 -7.18; Al 2.91 0.01 -7.18; Al 1.45 -2.53 -7.18; Ti 1.45 4.13 6.95; Ti -2.86 -3.32 6.95; Ti 4.33 -0.86 6.95; Ti -4.34 -0.83 7.07; Ti -1.45 4.17 7.07; Al 8.65 -0.02 -0.05; Al 7.23 0.83 -4.79; Sc 4.34 -2.51 -7.16; Al 4.34 2.48 -7.18; Al 0.02 -5.00 -7.18; Ti -5.76 1.68 6.95; Al 5.77 0.01 -7.18; Al -5.79 0.00 -7.18; Ti 0.03 -0.02 9.43; Sc 1.45 -0.84 -9.47; Al -0.04 1.64 -9.59; Al -1.44 -0.78 -9.59; Ti 1.44 2.50 9.32; Ti -1.45 -2.51 9.32; Ti 2.86 -0.02 9.43; Ti 1.44 -2.48 9.43; Ti -1.45 2.53 9.44; Ti -2.91 -0.02 9.44; Al -2.84 1.64 -9.59; Al 2.94 1.64 -9.59; Al 0.05 -3.37 -9.59; Sc -4.33 -0.84 -9.47; Al 4.34 -0.78 -9.59; Al 2.84 -3.37 -9.59; Ti -4.34 2.50 9.32; Ti -0.02 4.99 9.43; Ti -4.33 -2.48 9.43; Ti -5.75 -0.02 9.44; Ti 5.80 -0.02 9.44; Al 5.73 1.64 -9.59; Ti 0.01 1.67 11.66; Ti -1.44 -0.85 11.66; Sc 7.23 -0.84 -9.47; Al -7.22 -0.78 -9.59; Ti 1.45 2.50 -11.77; Ti 2.88 1.67 11.66; Ti -1.44 -2.51 -11.77; Ti -0.01 -3.33 11.66; Ti -2.90 1.67 11.66; Ti 1.45 4.15 11.66; Ti -2.88 -3.33 11.66; Ti 4.34 -0.85 11.66; Ti 4.34 -2.51 -11.77; Ti -5.77 1.67 11.66"}, "run_times": ["relaxations with the learned potential PET-MAD, which propose the guest's sites, 3 runs (108 to 120 atoms): 54 to 94 s each on 16 vCPUs (AMD EPYC, Intel Xeon).", "r²SCAN relaxation in our DFT code, 6 runs (108 to 120 atoms): 88 to 818 s each on 8 vCPUs (AMD EPYC, Intel Xeon).", "r²SCAN single point, with a search for lower electronic states, in our DFT code (108 atoms): 342 s on 8 vCPUs (AMD EPYC).", "r²SCAN single point, with a search for lower electronic states, in our DFT code, 5 runs (108 to 120 atoms): 22 to 202 s each on one H100.", "PBEsol stresses of the perfect crystal, for its lattice, in our DFT code (4 atoms): 5 s on 16 vCPUs (AMD EPYC).", "PBEsol single point, with a search for lower electronic states, in our DFT code, 4 runs (108 to 120 atoms): 92 to 480 s each on 8 vCPUs (AMD EPYC, AMD EPYC 9755, Intel Xeon).", "RPBE stresses of the perfect crystal, for its lattice, in our DFT code (4 atoms): 5 s on 16 vCPUs (AMD EPYC).", "RPBE single point, with a search for lower electronic states, in our DFT code, 4 runs (108 to 120 atoms): 97 to 1,199 s each on 8 vCPUs (AMD EPYC, Intel Xeon, Intel Xeon 6975P-C).", "r²SCAN single point, with a search for lower electronic states, in our DFT code, 2 runs (120 atoms): 1,107 to 1,673 s each on 16 vCPUs (Intel Xeon).", "r²SCAN single point, with a search for lower electronic states, in our DFT code, in which at least one calculation stopped for want of memory: 1,970 s on 16 vCPUs (Intel Xeon).", "r²SCAN relaxation in our DFT code, in which at least one calculation stopped for want of memory, 4 runs: 351 to 483 s each on 8 vCPUs (AMD EPYC 9755, Intel Xeon 6975P-C).", "r²SCAN relaxation in our DFT code (120 atoms): 495 s on 16 vCPUs (Intel Xeon).", "r²SCAN relaxation in our DFT code, 3 runs (120 atoms): 20 to 25 s each on one H100.", "PBEsol single point, with a search for lower electronic states, in our DFT code, 2 runs (120 atoms): 46 to 51 s each on one H100.", "RPBE single point, with a search for lower electronic states, in our DFT code, 2 runs (120 atoms): 45 to 62 s each on one H100."]}